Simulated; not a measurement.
{"formula": "C16H30CrO4P2", "space_group": "P-1", "property": "band gap under pressure", "method": {"name": "r²SCAN+rVV10, from cells of slightly less and more volume with the shape and atoms relaxed, at 0 K", "program": "dft", "known_error": "In our tests of r²SCAN on nine mostly stiff crystals without moments, the gap's dE/d ln V was on average 1.0 eV from the measured one and its dE/dP 7 meV per GPa, though a soft crystal's error per GPa can be many times that."}, "notes": ["Its molecules, chains or layers are only weakly bound to one another, so the modulus, and any slope per GPa, is rough.", "The remaining notes are on the crystal's structure and ground state.", "In a crystal of molecules, the gap in r²SCAN+rVV10 was typically 35 to 45% narrower than by G₀W₀ in our tests."], "caution": "Some of these results are doubtful; see the notes after them.", "values": {"gap_slope_with_pressure_meV_per_GPa": 5.1, "gap_slope_with_log_volume_eV": -0.05, "least_direct_gap_slope_with_log_volume_eV": -0.05, "hydrostatic_bulk_modulus_GPa": 10.6}, "structure": {"cell": {"a": 7.323, "b": 7.515, "c": 9.07, "alpha": 108.55, "beta": 96.24, "gamma": 91.55}, "sites": [["Cr", "1a", 0, 0, 0], ["H", "2i", 0.0139, 0.2243, 0.4014], ["H", "2i", 0.0844, 0.7525, 0.2812], ["H", "2i", 0.1063, 0.404, 0.3436], ["H", "2i", 0.122, 0.9456, 0.4568], ["H", "2i", 0.2174, 0.4611, 0.6245], ["H", "2i", 0.2619, 0.7549, 0.4307], ["H", "2i", 0.3032, 0.237, 0.583], ["H", "2i", 0.3024, 0.39, 0.0479], ["H", "2i", 0.3502, 0.5167, 0.2488], ["H", "2i", 0.3859, 0.8342, 0.2049], ["H", "2i", 0.4069, 0.4077, 0.5175], ["H", "2i", 0.4412, 0.0106, 0.3861], ["H", "2i", 0.4948, 0.1304, 0.0913], ["H", "2i", 0.4697, 0.527, 0.869], ["H", "2i", 0.4648, 0.7445, 0.7082], ["C", "2i", 0.081, 0.7576, 0.9533], ["C", "2i", 0.1436, 0.2851, 0.3832], ["C", "2i", 0.1548, 0.0492, 0.8663], ["C", "2i", 0.1901, 0.8423, 0.3699], ["C", "2i", 0.2752, 0.3506, 0.5348], ["C", "2i", 0.3259, 0.9377, 0.2984], ["C", "2i", 0.4022, 0.4125, 0.1514], ["C", "2i", 0.4353, 0.2306, 0.1872], ["P", "2i", 0.2251, 0.1106, 0.2138], ["O", "2i", 0.1311, 0.6067, 0.9212], ["O", "2i", 0.251, 0.0768, 0.7815]], "relaxed_in": "r²SCAN+rVV10", "starting_structure": "a measured one from the Crystallography Open Database"}, "ground_state": {"method": "r²SCAN+rVV10", "program": "dft", "energy_above_hull_meV_per_atom": 162, "band_gap_eV": 3.51, "magnetic_order": "none"}, "notes_on_the_results": {"notes": ["With 2% less and more volume (steps of 0.02 in ln V), and the shape and atoms relaxed, the pressure changes by +0.23 and −0.19 GPa, which is a bulk modulus of 10.6 GPa. Each 1% of volume changes a by 0.36%, b by 0.54% and c by 0.12%, and the angles too.", "The r²SCAN+rVV10 gap changes by +1 meV when squeezed and by −1 meV when stretched, so dE/d ln V is −0.05 eV and dE/dP is 5.1 meV per GPa.", "The gap stays direct, so the least direct gap has nearly the same slope.", "A slope of under 1 eV in the volume is within the method's error, so even its sign is unsure.", "The remaining notes are on the crystal's structure and ground state.", "Its volume ends 6% smaller than in the measured structure from which it began. The calculation leaves out thermal and zero-point expansion."]}, "run_times": {"this_property": ["r²SCAN+rVV10 relaxation in a fixed cell, 11 runs (53 atoms, 96 k-points): from 30 s (1 step) to 83 s (7 steps) on 16 vCPUs (Intel Xeon), summing to 9.4 min.", "r²SCAN+rVV10 single point with band energies, 3 runs (53 atoms, bands at 52 k-points): from 11 s (24 k-points) to 12 s (3×3×3 k-mesh) on 16 vCPUs (Intel Xeon), summing to 35 s.", "Together these used 2.7 vCPU-hours."]}}